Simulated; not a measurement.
{"formula": "KLiPuBr6", "space_group": "P-31c", "property": "refractive index and optical absorption", "method": {"name": "r²SCAN+rVV10 by independent particles, moved to HSE06's gap, without excitons, local fields, phonons or spin–orbit coupling", "program": "dft", "known_error": "We have no test on magnets, and in our tests on 54 other crystals with direct gaps over 1.2 eV, it missed the refractive index measured below the gap by 3% on average."}, "notes": ["Spin–orbit coupling, which is left out, splits a partly filled f shell, and may change the gap and this spectrum markedly.", "The onsets share the error of HSE06's gap. We have no test on such magnets, and in our tests on four magnetic dioxides of actinides HSE06 missed the measured gap by 0.3 eV on average.", "The remaining notes are on the crystal's structure and ground state.", "A partly filled 5f shell has several states in r²SCAN, and a calculation can end in one that is up to 0.1 eV per atom above the lowest, with another gap and another ranking of the magnetic orders.", "r²SCAN puts the filled 5f levels of plutonium too high and the empty ones too low, so the real gap may be much wider than r²SCAN's, as it was by 1.5 to 2 eV in our tests of three dioxides.", "r²SCAN+rVV10 can choose the wrong magnetic order, or give one to a crystal that really has none."], "caution": "Some of these results are doubtful; see the notes after them.", "values": {"refractive_index_at_long_wavelengths": 1.84, "electronic_permittivity": 3.4, "refractive_index_at_589_nm": 1.95, "refractive_index_at_589_nm_by_polarisation": {"across c": 1.97, "along c": 1.89}, "birefringence_at_long_wavelengths": 0.066, "birefringence_at_589_nm": 0.132, "abbe_number": null, "onset_of_direct_absorption_at_1_per_μm_eV": 2.32, "onset_above_band_gap_eV": 0.09, "onset_of_direct_absorption_at_10_per_μm_eV": 3.03, "direct_absorption_at_589_nm_per_μm": 0, "efficiency_of_an_ideal_solar_cell_0.5_μm_thick_by_direct_absorption_percent": 13.9}, "structure": {"cell": {"a": 7.09, "c": 13.798}, "sites": [["K", "2b", 0, 0, 0], ["Li", "2c", "1/3", "2/3", 0.25], ["Pu", "2d", "2/3", "1/3", 0.25], ["Br", "12i", -0.003, 0.366, 0.6361]], "relaxed_in": "r²SCAN+rVV10", "starting_structure": "a calculated one from the Alexandria database"}, "ground_state": {"method": "r²SCAN+rVV10", "program": "dft", "energy_above_hull_meV_per_atom": 25, "magnetic_order": "ferromagnetic", "kind_of_order_is_decided_in_this_method": false}, "notes_on_the_results": {"notes": ["Every transition is moved up by 1.26 eV, which makes the least direct gap 2.27 eV, as in HSE06. The band gap in HSE06 is 2.23 eV, and without phonons nothing is absorbed between the two.", "The transition across r²SCAN+rVV10's least direct gap, at Γ, is forbidden or nearly so: its Kane energy 2|p|²/m is under 0.01 eV. No transition at that point up to 3.0 eV higher has a mean Kane energy of 1 eV.", "Some polarisation reaches 1 per μm at 2.30 eV, and at 2.62 eV all of them do, a spread of 0.32 eV. By axis, it is first reached at 2.31 eV across c and 2.61 eV along c.", "Up to 9 eV, the mean ε₂, smoothed by 0.1 eV, has 5 peaks, of which the lowest in energy and the most prominent are 1.2 at 3.1 eV, 2.0 at 5.0 eV, 3.2 at 6.5 eV and 2.7 at 7.7 eV.", "The mean index rises by 0.0793 from 656 to 486 nm, for an Abbe number of 11.9, which doesn't count, since the crystal absorbs at or near those wavelengths.", "Sunlight (AM1.5G) offers 10.2 mA/cm² above the band gap of 2.23 eV, of which a film 500 nm thick on a mirror, with no reflection at its front, absorbs 7.9. With only the radiative loss of a perfect absorber with that gap, a film's efficiency would be 13.9%. That is as uncertain as the absorption near the edge.", "The shift exceeds the gap that it corrects, so the strength of the absorption near the edge is uncertain. Where that absorption is strong, the index is uncertain too, even at long wavelengths. In a magnet one shift for all transitions is crude, and those within an ion's own shell, which colour many such crystals, are missing. Its magnetic order, with its orbitals, has less symmetry than the given structure, and so adds to any difference between polarisations. Domains, or warmth, would average that part out. With Pu, spin–orbit coupling could lower the edge by anything from almost nothing to about 1.2 eV, and no value from this spectrum is corrected for that. If p, d or f levels of Pu form a band edge, spin–orbit coupling mixes them, which can brighten a weak or forbidden transition, though not one that parity forbids, and can shrink the spread between polarisations. r²SCAN+rVV10 misplaces the f levels of Pu, so the transitions from or to them are unreliable.", "The order of its spins splits polarisations that the given structure makes alike, so the spread of the onsets is unsure, and the birefringence may owe something to that order.", "The remaining notes are on the crystal's structure and ground state.", "The ground state's moments on plutonium are the spins alone, without the orbital moments that spin–orbit coupling brings. The real moments on plutonium, and their order, may be quite different, or they may vanish.", "The magnetic order is undecided, since the lowest states are too close to rank with confidence.", "A distortion to a lower symmetry strains the crystal by up to 1.1% and shifts atoms by up to 0.05 Å, which is averaged out in the structure that is given."]}, "run_times": {"this_property": ["HSE06 single point with band energies, 2 runs (18 atoms, 18 k-points, bands at 4 k-points, spin-polarised): 6.6 to 16 min each on 32 vCPUs (Intel Xeon).", "PBEsol+U single point, 2 runs (18 atoms, 4 k-points, spin-polarised): 15 s to 2.1 min each on 4 vCPUs (Intel Xeon).", "PBEsol+U search for the lowest filling of the orbitals (18 atoms, 4 k-points, spin-polarised, light settings): 8.8 min on 4 vCPUs (Intel Xeon).", "r²SCAN+rVV10 single point with independent-particle optics, 2 runs (18 atoms, 75 k-points, spin-polarised): 2.5 min (1 k-point for the optics, 54 empty bands) and 15 min (127 empty bands, k·p interpolation between the k-points) on 16 vCPUs (Intel Xeon).", "Together these used 17 vCPU-hours."]}}